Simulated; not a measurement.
{"material": "amorphous Al₃₁Bi₁₇Ge₁₁Te₄₁ oxide", "family": "optical oxide films and glasses", "design": {"base": "Te", "second": "Al", "second_percent": 31, "third": "Bi", "third_percent": 17, "fourth": "Ge", "fourth_percent": 11}, "nominal_atomic_percent": {"Al": 11.23, "Bi": 6.16, "Ge": 3.99, "O": 63.77, "Te": 14.86}, "method": "One cell of this glass, which learned potentials quenched from the melt and DFT then relaxed. One cell's values scatter about the glass's. Springs kept the hot anions from pairing. So fast a quench leaves more disorder than a real glass has, and the composition may really crystallise or unmix. VASP then calculated the cells in r²SCAN+rVV10 at one k-point, without spin. A cell counts as relaxed if no force is over 0.15 eV/Å. A learned potential proposes how the ions follow a strain or a field, and directions in which it slides are pinned. That can leave one cell's modulus a fifth too high. The moduli are Voigt's averages, an upper bound. Neighbours are counted within 1.32 times the cation's usual distance to its three nearest anions, and their means are over the cations. The mean bond length averages each kind of bond's median. The formation energy is from the elements' crystals and molecules, whose runs had their own cutoff and k-meshes, with no correction. The electrons' responses are plain r²SCAN's. ε∞ and the Born charges are from our DFT code, by perturbation theory on a 3×3×3 mesh, and the ions' part of κ from its r²SCAN+rVV10 forces at one k-point. For the charges and the ions' part, our DFT code first relaxed each cell's atoms and volume again, in r²SCAN+rVV10. ε∞, the other values and any relaxed structure shown are of the cells as VASP had relaxed them. The spectrum is VASP's, of independent electrons on a 2×2×2 mesh, with the empty bands raised by HSE06's shift. Tauc's line is fitted where α is 30,000 to 200,000 per cm, and no gap is given where it ends well below the cells' lowest transitions. The index is at 633 nm, from our DFT code's ε∞, with that spectrum's dispersion.", "check_against_measurements": {"summary": "Against measurements on dense films and bulk glasses of oxides and oxynitrides, this method's mean error, and its root-mean-square error in a change, were: density 1% low and 5% (45 cases); Young's modulus 18% low and 21% (29 cases); index 1% high and 3% (34 cases); dielectric constant κ 3% low and 37% (76 cases); Tauc gap 13% low and 23% (31 cases, and 1 with no value). Over amorphous materials of all sorts, they were 1% high and 2% for 50 bond lengths, and 1% high and 13% for 53 coordination numbers. No formation energy or thermal conductivity was compared. Those cases had ε∞, the Born charges and the forces from VASP, so the index and κ with our DFT code's haven't been compared with measurements.", "properties": {"density": {"bar": "met", "least_change_taken_as_resolved": "12%"}, "Young's modulus": {"bar": "missed, with an error in a change of 21% (23% among films), against a bar of 11% and 64% for predicting no change", "least_change_taken_as_resolved": "26%"}, "refractive index": {"bar": "missed, with an error in a change of 4.1% among films, against a bar of 3.5% and 19% for predicting no change", "least_change_taken_as_resolved": "7%"}, "dielectric constant κ": {"bar": "missed, with an error in a change of 37% (45% among films), against a bar of 15% and 90% for predicting no change", "least_change_taken_as_resolved": "57%"}, "Tauc gap": {"bar": "missed, with an error in a change of 23%, against a bar of 9% and 39% for predicting no change", "least_change_taken_as_resolved": "26%"}, "mean bond length": {"bar": "missed, with an error in a change of 2.7% among films, against a bar of 2% and 22% for predicting no change", "least_change_taken_as_resolved": "4%"}, "mean coordination number": {"bar": "missed, with an error in a change of 13% (15% among films), against a bar of 10% and 69% for predicting no change", "least_change_taken_as_resolved": "17%"}}}, "atoms_in_the_cell": {"Al": 11, "Bi": 7, "Ge": 4, "O": 65, "Te": 15}, "density_g_per_cm3": 5.463, "youngs_modulus_gpa": 54.036, "mean_coordination": 4.297, "mean_bond_length_angstrom": 1.959, "formation_energy_ev_per_atom": -1.796, "static_dielectric_constant": 14.824, "refractive_index": 2.023, "tauc_gap_ev": 4.119, "bulk_modulus_gpa": 41.709, "shear_modulus_gpa": 21.041, "electronic_dielectric_constant": 3.905, "hse06_gap_between_levels_at_gamma_ev": 4.194, "failures": [], "structure_from_the_learned_potential": {"cubic_cell_side_angstrom": 11.483, "positions_angstrom": {"Al": [[5.836, 9.948, 10.099], [1.084, 4.965, 9.083], [4.977, 3.944, 8.272], [8.583, 0.796, 4.553], [1.783, 5.059, 0.35], [5.157, 0.154, 4.287], [3.611, 2.828, 5.831], [3.512, 6.836, 8.62], [7.996, 4.624, 8.026], [1.727, 2.617, 3.662], [4.772, 5.212, 10.992]], "Bi": [[0.652, 10.614, 0.0], [6.688, 2.294, 10.825], [0.712, 7.809, 7.29], [8.19, 5.587, 11.392], [11.119, 2.872, 6.462], [2.044, 1.976, 9.201], [10.449, 2.723, 10.971]], "Ge": [[10.974, 1.081, 2.644], [3.247, 10.209, 8.572], [10.855, 4.286, 2.384], [3.973, 3.047, 1.487]], "O": [[4.187, 7.425, 6.034], [9.65, 8.033, 4.257], [10.197, 10.126, 10.705], [5.629, 0.128, 11.337], [8.083, 4.23, 9.772], [0.82, 3.493, 8.09], [7.335, 6.278, 7.944], [4.621, 5.632, 7.818], [7.898, 1.502, 2.929], [8.043, 3.386, 0.811], [2.008, 6.062, 8.09], [7.562, 0.589, 8.083], [5.11, 3.803, 10.005], [4.734, 1.665, 5.093], [1.938, 6.197, 1.808], [9.183, 4.246, 3.08], [8.796, 1.054, 11.025], [5.92, 8.356, 2.044], [3.146, 8.997, 2.008], [0.067, 8.332, 9.301], [9.739, 2.207, 8.116], [0.509, 3.878, 3.616], [6.048, 8.327, 9.226], [2.918, 8.506, 8.282], [0.238, 9.93, 7.153], [9.434, 0.036, 6.188], [7.596, 10.163, 10.27], [3.842, 2.834, 7.584], [4.95, 0.296, 2.542], [2.242, 10.912, 9.807], [6.195, 5.787, 0.34], [5.464, 6.257, 3.731], [4.081, 4.497, 5.352], [10.702, 6.159, 2.523], [10.509, 2.492, 1.658], [6.747, 0.046, 5.161], [0.396, 1.227, 10.613], [8.579, 7.378, 10.132], [1.795, 3.902, 10.343], [6.89, 8.583, 4.421], [7.928, 2.217, 5.591], [10.876, 5.559, 9.261], [1.924, 8.926, 5.252], [1.361, 6.355, 10.669], [9.301, 4.654, 6.814], [0.108, 4.46, 0.751], [0.222, 8.377, 0.983], [1.223, 1.15, 2.828], [10.283, 1.346, 4.202], [3.557, 4.576, 0.689], [8.813, 10.595, 3.811], [1.976, 2.402, 5.383], [9.819, 7.364, 6.869], [10.601, 11.259, 1.549], [4.277, 10.213, 4.816], [6.572, 3.653, 7.55], [5.701, 2.852, 1.305], [0.476, 0.999, 7.327], [4.686, 9.271, 11.33], [4.874, 10.706, 8.837], [3.407, 1.724, 0.45], [3.97, 6.528, 10.257], [7.851, 6.106, 4.93], [2.844, 11.152, 7.09], [3.272, 3.085, 3.022]], "Te": [[4.318, 7.863, 1.059], [7.762, 8.004, 8.552], [7.046, 7.121, 3.191], [11.047, 7.01, 10.539], [9.669, 6.082, 5.477], [0.675, 7.395, 2.512], [5.289, 5.816, 5.885], [6.507, 1.489, 6.599], [8.729, 10.749, 0.239], [4.071, 11.392, 0.92], [3.566, 8.531, 4.463], [7.507, 3.3, 2.684], [9.478, 0.33, 8.044], [8.597, 9.329, 5.143], [1.209, 11.15, 6.116]]}}, "structure_relaxed_by_dft": {"cubic_cell_side_angstrom": 11.5, "positions_angstrom": {"Al": [[5.849, 9.967, 10.118], [1.074, 4.966, 9.099], [4.979, 3.961, 8.288], [8.582, 0.805, 4.582], [1.794, 5.061, 0.33], [5.174, 0.19, 4.308], [3.604, 2.861, 5.846], [3.494, 6.827, 8.633], [8.013, 4.622, 8.034], [1.727, 2.638, 3.669], [4.795, 5.215, 11.015]], "Bi": [[0.657, 10.648, 0.035], [6.727, 2.303, 10.816], [0.722, 7.818, 7.259], [8.232, 5.567, 11.421], [11.128, 2.85, 6.465], [2.036, 1.97, 9.212], [10.47, 2.738, 10.98]], "Ge": [[10.976, 1.099, 2.666], [3.239, 10.207, 8.609], [10.863, 4.301, 2.372], [3.988, 3.045, 1.486]], "O": [[4.206, 7.44, 6.036], [9.676, 8.038, 4.241], [10.212, 10.138, 10.737], [5.655, 0.122, 11.365], [8.101, 4.19, 9.781], [0.796, 3.481, 8.122], [7.37, 6.283, 7.985], [4.629, 5.647, 7.823], [7.925, 1.508, 2.941], [8.06, 3.364, 0.817], [2.003, 6.041, 8.087], [7.564, 0.624, 8.117], [5.13, 3.809, 10.018], [4.753, 1.709, 5.115], [1.939, 6.186, 1.788], [9.169, 4.284, 3.048], [8.816, 1.042, 11.018], [5.902, 8.358, 2.07], [3.114, 8.964, 1.988], [0.055, 8.326, 9.273], [9.759, 2.192, 8.144], [0.492, 3.886, 3.62], [6.062, 8.359, 9.212], [2.921, 8.5, 8.297], [0.195, 9.938, 7.084], [9.412, 0.064, 6.219], [7.617, 10.171, 10.292], [3.837, 2.851, 7.601], [4.956, 0.321, 2.56], [2.218, 10.905, 9.835], [6.224, 5.771, 0.354], [5.474, 6.286, 3.754], [4.044, 4.542, 5.376], [10.723, 6.176, 2.48], [10.508, 2.509, 1.671], [6.761, 0.075, 5.183], [0.405, 1.233, 10.63], [8.544, 7.395, 10.19], [1.803, 3.903, 10.353], [6.937, 8.617, 4.403], [7.921, 2.242, 5.609], [10.876, 5.561, 9.294], [1.973, 8.944, 5.245], [1.356, 6.357, 10.659], [9.311, 4.649, 6.808], [0.116, 4.456, 0.733], [0.244, 8.383, 0.973], [1.214, 1.169, 2.84], [10.288, 1.363, 4.234], [3.567, 4.57, 0.676], [8.822, 10.622, 3.839], [1.972, 2.428, 5.392], [9.892, 7.329, 6.851], [10.599, 11.295, 1.564], [4.298, 10.27, 4.857], [6.572, 3.664, 7.559], [5.721, 2.847, 1.303], [0.487, 0.985, 7.323], [4.718, 9.271, 11.359], [4.863, 10.728, 8.874], [3.42, 1.704, 0.457], [3.98, 6.514, 10.262], [7.87, 6.151, 4.957], [2.818, 11.141, 7.119], [3.274, 3.092, 3.02]], "Te": [[4.323, 7.872, 1.057], [7.778, 8.006, 8.592], [7.05, 7.137, 3.199], [11.078, 7.032, 10.534], [9.683, 6.058, 5.47], [0.694, 7.392, 2.493], [5.286, 5.827, 5.892], [6.512, 1.51, 6.616], [8.742, 10.768, 0.234], [4.106, 11.416, 0.934], [3.626, 8.581, 4.483], [7.519, 3.294, 2.68], [9.463, 0.326, 8.069], [8.642, 9.325, 5.137], [1.214, 11.164, 6.116]]}}, "run_times": ["r²SCAN response to a field in our DFT code, 8 runs (97 to 102 atoms): 30 to 36 s each on one H100.", "r²SCAN+rVV10 relaxation in our DFT code, 4 runs (97 to 102 atoms): 63 to 235 s each on 8 vCPUs (AMD EPYC, Intel Xeon).", "r²SCAN+rVV10 force constants in our DFT code, along moves proposed by the learned potential PET-MAD-S 1.6, 4 runs (97 to 102 atoms): 230 to 443 s each on 8 vCPUs (AMD EPYC, Intel Xeon)."]}